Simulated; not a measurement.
{"formula": "Sc2RuAl", "space_group": "P4/mmm", "property": "orbital make-up of the electronic states", "method": {"name": "r²SCAN, with Löwdin's projections of the states", "program": "our DFT code", "known_error": "In our tests on 61 crystals, our DFT code and VASP agreed within 0.05 eV on a centre and 1 point on a share nine times in ten, but another choice of orbitals often changes a share by 10 to 60% of itself, and typically moves a centre by 0.1 eV, or by 0.3 for an early metal's d and 0.7 for a metal's p."}, "notes": ["Our DFT code projects the states on free atoms' orbitals, made orthogonal by Löwdin's method, and our own script averages over energy, so counts and shares are approximate.", "A shell's centre is the mean energy of the middle 80% of its filled states, over all its element's atoms, and its marks are the means around their 10% and 90% points. Its count includes its share of the bonds, so a formally empty shell has one too.", "Energies are from the Fermi level, and states are counted down to −12 eV, or −17 for Sc 3d and Al 3p. A shell may have gaps between its marks, so its centre is a mean and needn't be a level. Weight in a distant band can pull a mark far out, and the centre too.", "Densities of states are of both spins, and are converged to about 5%, except beside narrow peaks and in dips. Those at the Fermi level are averaged over about 0.1 eV, so beside a steep edge they take in its tail.", "The rest of the states lies in shells that aren't named, such as most elements' outer s, or in no orbital, as between the atoms. Most metals' empty p shells aren't projected on, so their neighbours' counts and shares take in part of that weight.", "The d shell of Sc is wide enough to take in part of the neighbours' states, so its weight in the filled states and at the Fermi level can be too high."], "caution": "The crystal's structure or ground state is in some doubt; see the notes after the results.", "values": {"filled_shells": {"Sc 3d": {"electrons_per_atom": 1.8, "centre_eV": -1.89, "lower_mark_eV": -3.8, "upper_mark_eV": -0.4}, "Ru 4d": {"electrons_per_atom": 7.5, "centre_eV": -2.08, "lower_mark_eV": -3.2, "upper_mark_eV": -1.1}, "Al 3p": {"electrons_per_atom": 2.5, "centre_eV": -2.28, "lower_mark_eV": -5.2, "upper_mark_eV": -0.6}}, "states_at_the_fermi_level_per_eV_per_atom": 0.38, "mean_states_per_eV_per_atom_in_ranges_from_the_fermi_level": {"−1.5 to 0 eV": 0.73, "−0.3 to 0 eV": 0.45, "0 to 0.3 eV": 0.31, "0 to 1.5 eV": 0.49}, "shares_at_the_fermi_level_percent": {"Sc 3d": 51, "Al 3p": 21, "Ru 4d": 13, "the rest": 16}, "states_at_the_fermi_level_per_eV_per_atom_of_its_element": {"Sc 3d": 0.38, "Ru 4d": 0.19, "Al 3p": 0.31}}, "structure": {"cell": {"a": 3.294, "c": 6.596}, "sites": [["Sc", "2g", 0, 0, 0.2272], ["Ru", "1c", 0.5, 0.5, 0], ["Al", "1d", 0.5, 0.5, 0.5]], "relaxed_in": "r²SCAN", "starting_structure": "a calculated one from the Open Quantum Materials Database"}, "ground_state": {"method": "r²SCAN", "program": "our DFT code", "energy_above_hull_meV_per_atom": 0, "magnetic_order": "none"}, "notes_on_the_results": {"notes": ["Within 1.5 eV of the Fermi level the density of states, per eV and atom and averaged over about 0.1 eV, is highest (1.21) at the upper end of that range. Within 1.5 eV of the Fermi level it is lowest (0.20) at +0.65 eV.", "The remaining notes are on the crystal's structure and ground state.", "Learned potentials relaxed some other structures of this formula and put them higher, and DFT didn't calculate them, so one may still be lower."]}, "run_times": {"this_property": ["Our DFT code, r²SCAN single point with density of states (4 atoms, 726 k-points, 4,000-point k-mesh for the density of states): 19 s on 4 vCPUs (AMD EPYC)."]}}